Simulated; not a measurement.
{"material": "amorphous TaYO₄ on GaN", "family": "amorphous insulators on GaN and silicon carbide", "design": {"channel": "GaN", "host": "Y", "guest": "Ta", "share": 0.5, "nitrogen": 0}, "what": "one periodic stack of amorphous TaYO₄ and GaN(0001), with two interfaces", "formula": "Ga120Ta17Y17H18N120O77", "method": "Quenched from the melt with the learned potential PET-MAD, and partly relaxed in r²SCAN with the channel's inner planes held. The barriers use this stack's line-up, HSE06 edges for the channel, and dielectric-dependent PBE0 edges for the vibrating glass. The channel is two mirrored halves, whose backs are capped with hydrogen and face each other across a gap.", "check_against_measurements": {"summary": "Barriers for holes were compared with 18 photoemission values from three groups, mostly of simple oxides on GaN. A change of insulator within one group's values was 0.63 eV off, against 1.03 eV for predicting no change, but among the metal oxides alone it was hardly better than predicting no change. Barriers for electrons failed the same check (1.6 eV off, no better than no change), and oxynitrides, the interface's own dipole and the other properties are unchecked.", "properties": {"barrier for holes": {"bar": "missed, with an error in a change of 0.63 eV, where 0.5 was allowed and predicting no change gives 1.03", "least_change_taken_as_resolved": "0.65 eV"}}, "failed": {"barrier for electrons": "an error in a change of 1.63 eV, against a bar of 0.50 and 1.60 for predicting no change"}}, "known_limit": "Against 12 measured cases on GaN and SiC, ten of this method's conduction edges were within about 0.8 eV, as often high as low. MgO's was about 3 eV too low, and that of an oxide of Al and Ti 1.5 eV too high. So a change in the barrier for electrons between insulators was no better than predicting none.", "caveats": ["By our own rule, a cell is partly crystallised if its cations' strongest Bragg peak is over half a perfect crystal's. Glassy ones have 0.15 to 0.4 of it, and some lie between.", "The hybrid's gaps of these glasses can miss those of real films by about 2 eV either way. Silica's is 9.9 eV against a measured 8.9 (Afanas'ev and Stesmans, 2000), and MgO's barriers on GaN are 2.3 eV for holes and 0.1 for electrons, against a measured 1.2 and 2.8 (Supardan and colleagues, 2019)."], "against_photoemission": "This very pair wasn't compared. In the check's Ta₂O₅ on GaN, the insulator's conduction edge over the channel's valence edge is 0.78 eV above one group's measured value, and the barrier for holes is 0.44 eV above one group's measured value. This design may miss by another amount.", "quench_ps": 13.8, "partly_crystallised": false, "strongest_bragg_peak_of_the_cations": 0.401, "barriers_ev": {"electrons": 1.187, "holes": 1.591}, "r2scan_gap_at_one_k_point_ev": 2.389, "largest_force_left_ev_angstrom": 0.065, "structure_from_learned_potential": {"lattice_angstrom": [[9.567, 5.524, 0.0], [-9.567, 5.524, 0.0], [0.0, 0.0, 45.199]], "sites_fractional": [["Ga", 0.0033, 0.501, 0.6221], ["Ga", 0.1674, 0.8341, 0.6214], ["Ga", 0.9988, 0.9992, 0.6213], ["Ga", 0.1664, 0.3342, 0.6188], ["Ga", 0.3392, 0.6685, 0.6216], ["Ga", 0.3306, 0.1657, 0.6204], ["Ga", 0.5025, 0.5015, 0.6195], ["Ga", 0.6683, 0.8364, 0.621], ["Ga", 0.4996, 0.0033, 0.6209], ["Ga", 0.6701, 0.3319, 0.6214], ["Ga", 0.8323, 0.6646, 0.6212], ["Ga", 0.8358, 0.1669, 0.6186], ["N", 0.1698, 0.6675, 0.6076], ["N", 0.332, 0.0008, 0.6066], ["N", 0.1647, 0.1655, 0.606], ["N", 0.3367, 0.5019, 0.6061], ["N", 0.5017, 0.8377, 0.607], ["N", 0.502, 0.3324, 0.6074], ["N", 0.6674, 0.6683, 0.6066], ["N", 0.8344, 0.9993, 0.6057], ["N", 0.667, 0.1667, 0.6063], ["N", 0.8359, 0.4992, 0.6071], ["N", 0.9988, 0.831, 0.6073], ["N", 0.002, 0.3367, 0.6059], ["Ga", 0.167, 0.6666, 0.5641], ["Ga", 0.333, 0.9998, 0.5634], ["Ga", 0.166, 0.166, 0.5632], ["Ga", 0.334, 0.5008, 0.5631], ["Ga", 0.5003, 0.834, 0.5637], ["Ga", 0.5005, 0.333, 0.5636], ["Ga", 0.6672, 0.6673, 0.5634], ["Ga", 0.8336, 0.9995, 0.5631], ["Ga", 0.6664, 0.1667, 0.5633], ["Ga", 0.834, 0.4999, 0.5638], ["Ga", 0.9998, 0.833, 0.5639], ["Ga", 0.0004, 0.3344, 0.563], ["N", 0.0, 0.5, 0.5491], ["N", 0.1667, 0.8333, 0.5491], ["N", 0.0, 0.0, 0.5491], ["N", 0.1667, 0.3333, 0.5491], ["N", 0.3333, 0.6667, 0.5491], ["N", 0.3333, 0.1667, 0.5491], ["N", 0.5, 0.5, 0.5491], ["N", 0.6667, 0.8333, 0.5491], ["N", 0.5, 0.0, 0.5491], ["N", 0.6667, 0.3333, 0.5491], ["N", 0.8333, 0.6667, 0.5491], ["N", 0.8333, 0.1667, 0.5491], ["Ga", 0.0, 0.5, 0.5058], ["Ga", 0.1667, 0.8333, 0.5058], ["Ga", 0.0, 0.0, 0.5058], ["Ga", 0.1667, 0.3333, 0.5058], ["Ga", 0.3333, 0.6667, 0.5058], ["Ga", 0.3333, 0.1667, 0.5058], ["Ga", 0.5, 0.5, 0.5058], ["Ga", 0.6667, 0.8333, 0.5058], ["Ga", 0.5, 0.0, 0.5058], ["Ga", 0.6667, 0.3333, 0.5058], ["Ga", 0.8333, 0.6667, 0.5058], ["Ga", 0.8333, 0.1667, 0.5058], ["N", 0.1667, 0.6667, 0.4917], ["N", 0.3333, 1.0, 0.4917], ["N", 0.1667, 0.1667, 0.4917], ["N", 0.3333, 0.5, 0.4917], ["N", 0.5, 0.8333, 0.4917], ["N", 0.5, 0.3333, 0.4917], ["N", 0.6667, 0.6667, 0.4917], ["N", 0.8333, 1.0, 0.4917], ["N", 0.6667, 0.1667, 0.4917], ["N", 0.8333, 0.5, 0.4917], ["N", 0.0, 0.8333, 0.4917], ["N", 1.0, 0.3333, 0.4917], ["Ga", 0.1667, 0.6667, 0.4484], ["Ga", 0.3333, 1.0, 0.4484], ["Ga", 0.1667, 0.1667, 0.4484], ["Ga", 0.3333, 0.5, 0.4484], ["Ga", 0.5, 0.8333, 0.4484], ["Ga", 0.5, 0.3333, 0.4484], ["Ga", 0.6667, 0.6667, 0.4484], ["Ga", 0.8333, 1.0, 0.4484], ["Ga", 0.6667, 0.1667, 0.4484], ["Ga", 0.8333, 0.5, 0.4484], ["Ga", 0.0, 0.8333, 0.4484], ["Ga", 1.0, 0.3333, 0.4484], ["N", 0.0, 0.5, 0.4342], ["N", 0.1667, 0.8333, 0.4342], ["N", 0.0, 0.0, 0.4342], ["N", 0.1667, 0.3333, 0.4342], ["N", 0.3333, 0.6667, 0.4342], ["N", 0.3333, 0.1667, 0.4342], ["N", 0.5, 0.5, 0.4342], ["N", 0.6667, 0.8333, 0.4342], ["N", 0.5, 0.0, 0.4342], ["N", 0.6667, 0.3333, 0.4342], ["N", 0.8333, 0.6667, 0.4342], ["N", 0.8333, 0.1667, 0.4342], ["Ga", 0.0, 0.5, 0.3909], ["Ga", 0.1667, 0.8333, 0.3909], ["Ga", 0.0, 0.0, 0.3909], ["Ga", 0.1667, 0.3333, 0.3909], ["Ga", 0.3333, 0.6667, 0.3909], ["Ga", 0.3333, 0.1667, 0.3909], ["Ga", 0.5, 0.5, 0.3909], ["Ga", 0.6667, 0.8333, 0.3909], ["Ga", 0.5, 0.0, 0.3909], ["Ga", 0.6667, 0.3333, 0.3909], ["Ga", 0.8333, 0.6667, 0.3909], ["Ga", 0.8333, 0.1667, 0.3909], ["N", 0.1667, 0.6667, 0.3768], ["N", 0.3333, 1.0, 0.3768], ["N", 0.1667, 0.1667, 0.3768], ["N", 0.3333, 0.5, 0.3768], ["N", 0.5, 0.8333, 0.3768], ["N", 0.5, 0.3333, 0.3768], ["N", 0.6667, 0.6667, 0.3768], ["N", 0.8333, 1.0, 0.3768], ["N", 0.6667, 0.1667, 0.3768], ["N", 0.8333, 0.5, 0.3768], ["N", 0.0, 0.8333, 0.3768], ["N", 1.0, 0.3333, 0.3768], ["H", 0.3333, 1.0, 0.3542], ["H", 0.1667, 0.1667, 0.3542], ["H", 0.3333, 0.5, 0.3542], ["H", 0.5, 0.8333, 0.3542], ["H", 0.6667, 0.6667, 0.3542], ["H", 0.6667, 0.1667, 0.3542], ["H", 0.8333, 0.5, 0.3542], ["H", 0.0, 0.8333, 0.3542], ["H", 1.0, 0.3333, 0.3542], ["Ga", 0.0033, 0.5003, 0.0006], ["Ga", 0.1625, 0.8309, 0.9993], ["Ga", 0.0005, 0.9979, 0.0], ["Ga", 0.1687, 0.3354, 0.0005], ["Ga", 0.3314, 0.6663, 1.0], ["Ga", 0.3402, 0.1703, 0.0004], ["Ga", 0.5014, 0.5047, 0.0032], ["Ga", 0.6695, 0.8345, 0.9999], ["Ga", 0.4998, 0.9958, 0.9974], ["Ga", 0.668, 0.3367, 0.999], ["Ga", 0.834, 0.6696, 0.0014], ["Ga", 0.8334, 0.1669, 0.0019], ["N", 0.1669, 0.6674, 0.0146], ["N", 0.3348, 0.9998, 0.0132], ["N", 0.169, 0.167, 0.0127], ["N", 0.3328, 0.5015, 0.0152], ["N", 0.5013, 0.8318, 0.0135], ["N", 0.5031, 0.3368, 0.0152], ["N", 0.6684, 0.6699, 0.0154], ["N", 0.8346, 0.0008, 0.0145], ["N", 0.6638, 0.1666, 0.0129], ["N", 0.8361, 0.5014, 0.0137], ["N", 0.9998, 0.8339, 0.0154], ["N", 0.0006, 0.333, 0.0148], ["Ga", 0.1669, 0.6672, 0.0574], ["Ga", 0.3337, 0.9995, 0.0566], ["Ga", 0.167, 0.1666, 0.0569], ["Ga", 0.333, 0.5006, 0.0579], ["Ga", 0.5002, 0.8333, 0.0568], ["Ga", 0.5007, 0.3334, 0.0578], ["Ga", 0.6674, 0.6677, 0.0581], ["Ga", 0.8335, 0.9996, 0.0575], ["Ga", 0.6652, 0.1663, 0.0567], ["Ga", 0.8337, 0.5, 0.0571], ["Ga", 0.0005, 0.8335, 0.0577], ["Ga", 0.0003, 0.3336, 0.0577], ["N", 0.0, 0.5, 0.0716], ["N", 0.1667, 0.8333, 0.0716], ["N", 0.0, 0.0, 0.0716], ["N", 0.1667, 0.3333, 0.0716], ["N", 0.3333, 0.6667, 0.0716], ["N", 0.3333, 0.1667, 0.0716], ["N", 0.5, 0.5, 0.0716], ["N", 0.6667, 0.8333, 0.0716], ["N", 0.5, 0.0, 0.0716], ["N", 0.6667, 0.3333, 0.0716], ["N", 0.8333, 0.6667, 0.0716], ["N", 0.8333, 0.1667, 0.0716], ["Ga", 0.0, 0.5, 0.1149], ["Ga", 0.1667, 0.8333, 0.1149], ["Ga", 0.0, 0.0, 0.1149], ["Ga", 0.1667, 0.3333, 0.1149], ["Ga", 0.3333, 0.6667, 0.1149], ["Ga", 0.3333, 0.1667, 0.1149], ["Ga", 0.5, 0.5, 0.1149], ["Ga", 0.6667, 0.8333, 0.1149], ["Ga", 0.5, 0.0, 0.1149], ["Ga", 0.6667, 0.3333, 0.1149], ["Ga", 0.8333, 0.6667, 0.1149], ["Ga", 0.8333, 0.1667, 0.1149], ["N", 0.1667, 0.6667, 0.1291], ["N", 0.3333, 1.0, 0.1291], ["N", 0.1667, 0.1667, 0.1291], ["N", 0.3333, 0.5, 0.1291], ["N", 0.5, 0.8333, 0.1291], ["N", 0.5, 0.3333, 0.1291], ["N", 0.6667, 0.6667, 0.1291], ["N", 0.8333, 1.0, 0.1291], ["N", 0.6667, 0.1667, 0.1291], ["N", 0.8333, 0.5, 0.1291], ["N", 0.0, 0.8333, 0.1291], ["N", 1.0, 0.3333, 0.1291], ["Ga", 0.1667, 0.6667, 0.1724], ["Ga", 0.3333, 1.0, 0.1724], ["Ga", 0.1667, 0.1667, 0.1724], ["Ga", 0.3333, 0.5, 0.1724], ["Ga", 0.5, 0.8333, 0.1724], ["Ga", 0.5, 0.3333, 0.1724], ["Ga", 0.6667, 0.6667, 0.1724], ["Ga", 0.8333, 1.0, 0.1724], ["Ga", 0.6667, 0.1667, 0.1724], ["Ga", 0.8333, 0.5, 0.1724], ["Ga", 0.0, 0.8333, 0.1724], ["Ga", 1.0, 0.3333, 0.1724], ["N", 0.0, 0.5, 0.1865], ["N", 0.1667, 0.8333, 0.1865], ["N", 0.0, 0.0, 0.1865], ["N", 0.1667, 0.3333, 0.1865], ["N", 0.3333, 0.6667, 0.1865], ["N", 0.3333, 0.1667, 0.1865], ["N", 0.5, 0.5, 0.1865], ["N", 0.6667, 0.8333, 0.1865], ["N", 0.5, 0.0, 0.1865], ["N", 0.6667, 0.3333, 0.1865], ["N", 0.8333, 0.6667, 0.1865], ["N", 0.8333, 0.1667, 0.1865], ["Ga", 0.0, 0.5, 0.2298], ["Ga", 0.1667, 0.8333, 0.2298], ["Ga", 0.0, 0.0, 0.2298], ["Ga", 0.1667, 0.3333, 0.2298], ["Ga", 0.3333, 0.6667, 0.2298], ["Ga", 0.3333, 0.1667, 0.2298], ["Ga", 0.5, 0.5, 0.2298], ["Ga", 0.6667, 0.8333, 0.2298], ["Ga", 0.5, 0.0, 0.2298], ["Ga", 0.6667, 0.3333, 0.2298], ["Ga", 0.8333, 0.6667, 0.2298], ["Ga", 0.8333, 0.1667, 0.2298], ["N", 0.1667, 0.6667, 0.244], ["N", 0.3333, 1.0, 0.244], ["N", 0.1667, 0.1667, 0.244], ["N", 0.3333, 0.5, 0.244], ["N", 0.5, 0.8333, 0.244], ["N", 0.5, 0.3333, 0.244], ["N", 0.6667, 0.6667, 0.244], ["N", 0.8333, 1.0, 0.244], ["N", 0.6667, 0.1667, 0.244], ["N", 0.8333, 0.5, 0.244], ["N", 0.0, 0.8333, 0.244], ["N", 1.0, 0.3333, 0.244], ["H", 0.3333, 1.0, 0.2666], ["H", 0.1667, 0.1667, 0.2666], ["H", 0.3333, 0.5, 0.2666], ["H", 0.5, 0.8333, 0.2666], ["H", 0.6667, 0.6667, 0.2666], ["H", 0.6667, 0.1667, 0.2666], ["H", 0.8333, 0.5, 0.2666], ["H", 0.0, 0.8333, 0.2666], ["H", 1.0, 0.3333, 0.2666], ["O", 0.0141, 0.5018, 0.6637], ["O", 0.4827, 0.9619, 0.9572], ["Ta", 0.0602, 0.1765, 0.7442], ["O", 0.0823, 0.6242, 0.79], ["Ta", 0.6647, 0.4807, 0.6861], ["O", 0.095, 0.0539, 0.8385], ["Y", 0.5689, 0.3187, 0.8317], ["O", 0.8333, 0.1649, 0.9611], ["Y", 0.9439, 0.3757, 0.868], ["Ta", 0.5024, 0.3745, 0.939], ["Ta", 0.1556, 0.5438, 0.8169], ["Y", 0.1899, 0.6763, 0.6857], ["O", 0.3075, 0.5805, 0.9054], ["O", 0.7752, 0.4368, 0.7171], ["O", 0.2972, 0.5594, 0.7921], ["O", 0.9723, 0.2432, 0.7204], ["O", 0.803, 0.3039, 0.9073], ["Ta", 0.8292, 0.1843, 0.8093], ["O", 0.484, 0.3405, 0.7064], ["O", 0.3858, 0.1938, 0.9596], ["O", 0.3652, 0.3444, 0.9128], ["O", 0.4991, 0.5076, 0.9623], ["O", 0.6672, 0.6084, 0.7141], ["O", 0.8245, 0.6807, 0.9606], ["Y", 0.5952, 0.9216, 0.7517], ["O", 0.8022, 0.2802, 0.7728], ["O", 0.2093, 0.1986, 0.7131], ["O", 0.7494, 0.5303, 0.8467], ["O", 0.3215, 0.017, 0.7204], ["O", 0.9909, 0.9896, 0.6618], ["O", 0.039, 0.3142, 0.9089], ["O", 0.0053, 0.355, 0.811], ["O", 0.6678, 0.7674, 0.9033], ["O", 0.5653, 0.1938, 0.7373], ["Ta", 0.8358, 0.8344, 0.9358], ["O", 0.8113, 0.8116, 0.8549], ["O", 0.059, 0.5728, 0.9031], ["Ta", 0.0419, 0.992, 0.7993], ["O", 0.3543, 0.6738, 0.6621], ["O", 0.8477, 0.173, 0.6586], ["O", 0.685, 0.0897, 0.7097], ["O", 0.5857, 0.8705, 0.8547], ["O", 0.3317, 0.8384, 0.9025], ["O", 0.0414, 0.7844, 0.7247], ["Y", 0.8388, 0.758, 0.741], ["O", 0.7127, 0.8593, 0.7237], ["Y", 0.4933, 0.7997, 0.9272], ["Y", 0.8338, 0.0093, 0.6881], ["O", 0.552, 0.3245, 0.7834], ["O", 0.2285, 0.3434, 0.7582], ["Y", 0.8587, 0.5308, 0.9315], ["O", 0.024, 0.5798, 0.8458], ["O", 0.6771, 0.0185, 0.9037], ["O", 0.8727, 0.8297, 0.7897], ["O", 0.8945, 0.0137, 0.9082], ["O", 0.8772, 0.7264, 0.9063], ["O", 0.5032, 0.488, 0.6623], ["Ta", 0.7559, 0.9381, 0.8718], ["O", 0.313, 0.652, 0.959], ["O", 0.1919, 0.3468, 0.6592], ["Y", 0.5313, 0.6994, 0.6945], ["O", 0.2819, 0.0813, 0.8963], ["O", 0.6715, 0.8409, 0.6614], ["Ta", 0.3207, 0.3309, 0.6825], ["O", 0.1713, 0.8353, 0.6623], ["Y", 0.3219, 0.4238, 0.8743], ["Ta", 0.1646, 0.4939, 0.9356], ["Y", 0.8596, 0.3212, 0.689], ["Ta", 0.1925, 0.7163, 0.8762], ["Y", 0.3134, 0.9832, 0.9364], ["O", 0.3606, 0.2655, 0.8488], ["O", 0.96, 0.1179, 0.7829], ["Ta", 0.4979, 0.0456, 0.7015], ["O", 0.6496, 0.4797, 0.9078], ["O", 0.8584, 0.1128, 0.8481], ["Ta", 0.7071, 0.6315, 0.8765], ["O", 0.6755, 0.0104, 0.7968], ["O", 0.4256, 0.0752, 0.8393], ["O", 0.1471, 0.8327, 0.9598], ["O", 0.1523, 0.8507, 0.863], ["O", 0.2949, 0.7172, 0.8412], ["O", 0.672, 0.3722, 0.9587], ["O", 0.4036, 0.8842, 0.7767], ["Y", 0.1309, 0.9687, 0.6924], ["O", 0.8041, 0.5559, 0.7722], ["O", 0.1611, 0.4487, 0.8537], ["Y", 0.3794, 0.2138, 0.7462], ["Y", 0.1967, 0.8061, 0.7588], ["O", 0.1754, 0.0899, 0.7696], ["Ta", 0.3037, 0.5418, 0.7486], ["Y", 0.4687, 0.915, 0.8221], ["O", 0.7408, 0.2612, 0.8324], ["Y", 0.9256, 0.6623, 0.8133], ["O", 0.9745, 0.9691, 0.9597], ["O", 0.9773, 0.9946, 0.7264], ["O", 0.3109, 0.1741, 0.6613], ["O", 0.7926, 0.6222, 0.6611], ["O", 0.3376, 0.4886, 0.7095], ["O", 0.6794, 0.8292, 0.9583], ["Ta", 0.8477, 0.1674, 0.9215], ["O", 0.5312, 0.5645, 0.8613], ["O", 0.4848, 0.685, 0.749], ["O", 0.0138, 0.4995, 0.959], ["O", 0.4899, 0.0373, 0.6612], ["Ta", 0.7123, 0.3665, 0.7574], ["O", 0.6831, 0.335, 0.6633], ["O", 0.1203, 0.8733, 0.8009], ["Ta", 0.2626, 0.0654, 0.8571], ["O", 0.175, 0.3662, 0.9603], ["O", 0.1955, 0.6176, 0.7346], ["O", 0.4388, 0.8596, 0.7113]]}, "structure_after_r2scan": {"lattice_angstrom": [[9.567, 5.524, 0.0], [-9.567, 5.524, 0.0], [0.0, 0.0, 45.199]], "sites_fractional": [["Ga", 0.0026, 0.5005, 0.6221], ["Ga", 0.1666, 0.8337, 0.6215], ["Ga", 0.9984, 0.9986, 0.6213], ["Ga", 0.1661, 0.3335, 0.6186], ["Ga", 0.3383, 0.6684, 0.6214], ["Ga", 0.3304, 0.1656, 0.6203], ["Ga", 0.5016, 0.5005, 0.6194], ["Ga", 0.6675, 0.8356, 0.6208], ["Ga", 0.4991, 0.003, 0.621], ["Ga", 0.6695, 0.3315, 0.6216], ["Ga", 0.8312, 0.6634, 0.6212], ["Ga", 0.8353, 0.1669, 0.6188], ["N", 0.169, 0.6673, 0.6075], ["N", 0.3317, 0.0004, 0.6067], ["N", 0.1643, 0.1649, 0.6059], ["N", 0.3363, 0.5016, 0.6061], ["N", 0.5012, 0.8376, 0.6069], ["N", 0.5019, 0.3322, 0.6073], ["N", 0.6667, 0.6675, 0.6066], ["N", 0.834, 0.9994, 0.6059], ["N", 0.6665, 0.1664, 0.6064], ["N", 0.8352, 0.4984, 0.6071], ["N", 0.9979, 0.8303, 0.6074], ["N", 0.0016, 0.3362, 0.6059], ["Ga", 0.1669, 0.6666, 0.5641], ["Ga", 0.333, 0.9998, 0.5635], ["Ga", 0.166, 0.1659, 0.5631], ["Ga", 0.334, 0.5008, 0.5631], ["Ga", 0.5002, 0.8342, 0.5637], ["Ga", 0.5005, 0.3329, 0.5636], ["Ga", 0.6671, 0.6672, 0.5634], ["Ga", 0.8336, 0.9997, 0.5632], ["Ga", 0.6663, 0.1667, 0.5634], ["Ga", 0.8339, 0.4997, 0.5638], ["Ga", 0.9997, 0.8329, 0.5639], ["Ga", 0.0002, 0.3344, 0.5631], ["N", 0.0, 0.5, 0.5491], ["N", 0.1667, 0.8333, 0.5491], ["N", 0.0, 0.0, 0.5491], ["N", 0.1667, 0.3333, 0.5491], ["N", 0.3333, 0.6667, 0.5491], ["N", 0.3333, 0.1667, 0.5491], ["N", 0.5, 0.5, 0.5491], ["N", 0.6667, 0.8333, 0.5491], ["N", 0.5, 0.0, 0.5491], ["N", 0.6667, 0.3333, 0.5491], ["N", 0.8333, 0.6667, 0.5491], ["N", 0.8333, 0.1667, 0.5491], ["Ga", 0.0, 0.5, 0.5058], ["Ga", 0.1667, 0.8333, 0.5058], ["Ga", 0.0, 0.0, 0.5058], ["Ga", 0.1667, 0.3333, 0.5058], ["Ga", 0.3333, 0.6667, 0.5058], ["Ga", 0.3333, 0.1667, 0.5058], ["Ga", 0.5, 0.5, 0.5058], ["Ga", 0.6667, 0.8333, 0.5058], ["Ga", 0.5, 0.0, 0.5058], ["Ga", 0.6667, 0.3333, 0.5058], ["Ga", 0.8333, 0.6667, 0.5058], ["Ga", 0.8333, 0.1667, 0.5058], ["N", 0.1667, 0.6667, 0.4917], ["N", 0.3333, 1.0, 0.4917], ["N", 0.1667, 0.1667, 0.4917], ["N", 0.3333, 0.5, 0.4917], ["N", 0.5, 0.8333, 0.4917], ["N", 0.5, 0.3333, 0.4917], ["N", 0.6667, 0.6667, 0.4917], ["N", 0.8333, 1.0, 0.4917], ["N", 0.6667, 0.1667, 0.4917], ["N", 0.8333, 0.5, 0.4917], ["N", 0.0, 0.8333, 0.4917], ["N", 1.0, 0.3333, 0.4917], ["Ga", 0.1667, 0.6667, 0.4484], ["Ga", 0.3333, 1.0, 0.4484], ["Ga", 0.1667, 0.1667, 0.4484], ["Ga", 0.3333, 0.5, 0.4484], ["Ga", 0.5, 0.8333, 0.4484], ["Ga", 0.5, 0.3333, 0.4484], ["Ga", 0.6667, 0.6667, 0.4484], ["Ga", 0.8333, 1.0, 0.4484], ["Ga", 0.6667, 0.1667, 0.4484], ["Ga", 0.8333, 0.5, 0.4484], ["Ga", 0.0, 0.8333, 0.4484], ["Ga", 1.0, 0.3333, 0.4484], ["N", 0.0, 0.5, 0.4342], ["N", 0.1667, 0.8333, 0.4342], ["N", 0.0, 0.0, 0.4342], ["N", 0.1667, 0.3333, 0.4342], ["N", 0.3333, 0.6667, 0.4342], ["N", 0.3333, 0.1667, 0.4342], ["N", 0.5, 0.5, 0.4342], ["N", 0.6667, 0.8333, 0.4342], ["N", 0.5, 0.0, 0.4342], ["N", 0.6667, 0.3333, 0.4342], ["N", 0.8333, 0.6667, 0.4342], ["N", 0.8333, 0.1667, 0.4342], ["Ga", 0.0, 0.5, 0.3909], ["Ga", 0.1667, 0.8333, 0.3909], ["Ga", 0.0, 0.0, 0.3909], ["Ga", 0.1667, 0.3333, 0.3909], ["Ga", 0.3333, 0.6667, 0.3909], ["Ga", 0.3333, 0.1667, 0.3909], ["Ga", 0.5, 0.5, 0.3909], ["Ga", 0.6667, 0.8333, 0.3909], ["Ga", 0.5, 0.0, 0.3909], ["Ga", 0.6667, 0.3333, 0.3909], ["Ga", 0.8333, 0.6667, 0.3909], ["Ga", 0.8333, 0.1667, 0.3909], ["N", 0.1667, 0.6667, 0.3768], ["N", 0.3333, 1.0, 0.3768], ["N", 0.1667, 0.1667, 0.3768], ["N", 0.3333, 0.5, 0.3768], ["N", 0.5, 0.8333, 0.3768], ["N", 0.5, 0.3333, 0.3768], ["N", 0.6667, 0.6667, 0.3768], ["N", 0.8333, 1.0, 0.3768], ["N", 0.6667, 0.1667, 0.3768], ["N", 0.8333, 0.5, 0.3768], ["N", 0.0, 0.8333, 0.3768], ["N", 1.0, 0.3333, 0.3768], ["H", 0.3333, 1.0, 0.3542], ["H", 0.1667, 0.1667, 0.3542], ["H", 0.3333, 0.5, 0.3542], ["H", 0.5, 0.8333, 0.3542], ["H", 0.6667, 0.6667, 0.3542], ["H", 0.6667, 0.1667, 0.3542], ["H", 0.8333, 0.5, 0.3542], ["H", 0.0, 0.8333, 0.3542], ["H", 1.0, 0.3333, 0.3542], ["Ga", 0.0015, 0.4998, 0.0008], ["Ga", 0.1617, 0.8303, 0.9991], ["Ga", 0.999, 0.9968, 0.9995], ["Ga", 0.1669, 0.3343, 0.0004], ["Ga", 0.3295, 0.6658, 0.0009], ["Ga", 0.3392, 0.1684, 0.0001], ["Ga", 0.4999, 0.5032, 0.0029], ["Ga", 0.6682, 0.8334, 0.9998], ["Ga", 0.498, 0.9945, 0.9969], ["Ga", 0.6671, 0.336, 0.999], ["Ga", 0.8329, 0.6692, 0.0013], ["Ga", 0.8329, 0.1663, 0.001], ["N", 0.165, 0.6668, 0.0149], ["N", 0.334, 0.9988, 0.0132], ["N", 0.1681, 0.166, 0.0124], ["N", 0.3316, 0.5004, 0.0151], ["N", 0.5005, 0.8314, 0.0134], ["N", 0.5018, 0.3356, 0.0149], ["N", 0.6669, 0.6687, 0.0152], ["N", 0.8337, 0.0002, 0.0141], ["N", 0.6634, 0.1655, 0.0124], ["N", 0.8346, 0.5012, 0.0138], ["N", 0.9991, 0.8337, 0.0151], ["N", 0.9992, 0.332, 0.0146], ["Ga", 0.1664, 0.6672, 0.0576], ["Ga", 0.3336, 0.9994, 0.0566], ["Ga", 0.1669, 0.1663, 0.0567], ["Ga", 0.3328, 0.5003, 0.0579], ["Ga", 0.5003, 0.8335, 0.0569], ["Ga", 0.5004, 0.3332, 0.0577], ["Ga", 0.6671, 0.6676, 0.058], ["Ga", 0.8335, 0.9997, 0.0573], ["Ga", 0.6652, 0.1661, 0.0565], ["Ga", 0.8335, 0.5001, 0.0572], ["Ga", 0.0004, 0.8336, 0.0576], ["Ga", 0.9999, 0.3333, 0.0576], ["N", 0.0, 0.5, 0.0716], ["N", 0.1667, 0.8333, 0.0716], ["N", 0.0, 0.0, 0.0716], ["N", 0.1667, 0.3333, 0.0716], ["N", 0.3333, 0.6667, 0.0716], ["N", 0.3333, 0.1667, 0.0716], ["N", 0.5, 0.5, 0.0716], ["N", 0.6667, 0.8333, 0.0716], ["N", 0.5, 0.0, 0.0716], ["N", 0.6667, 0.3333, 0.0716], ["N", 0.8333, 0.6667, 0.0716], ["N", 0.8333, 0.1667, 0.0716], ["Ga", 0.0, 0.5, 0.1149], ["Ga", 0.1667, 0.8333, 0.1149], ["Ga", 0.0, 0.0, 0.1149], ["Ga", 0.1667, 0.3333, 0.1149], ["Ga", 0.3333, 0.6667, 0.1149], ["Ga", 0.3333, 0.1667, 0.1149], ["Ga", 0.5, 0.5, 0.1149], ["Ga", 0.6667, 0.8333, 0.1149], ["Ga", 0.5, 0.0, 0.1149], ["Ga", 0.6667, 0.3333, 0.1149], ["Ga", 0.8333, 0.6667, 0.1149], ["Ga", 0.8333, 0.1667, 0.1149], ["N", 0.1667, 0.6667, 0.1291], ["N", 0.3333, 1.0, 0.1291], ["N", 0.1667, 0.1667, 0.1291], ["N", 0.3333, 0.5, 0.1291], ["N", 0.5, 0.8333, 0.1291], ["N", 0.5, 0.3333, 0.1291], ["N", 0.6667, 0.6667, 0.1291], ["N", 0.8333, 1.0, 0.1291], ["N", 0.6667, 0.1667, 0.1291], ["N", 0.8333, 0.5, 0.1291], ["N", 0.0, 0.8333, 0.1291], ["N", 1.0, 0.3333, 0.1291], ["Ga", 0.1667, 0.6667, 0.1724], ["Ga", 0.3333, 1.0, 0.1724], ["Ga", 0.1667, 0.1667, 0.1724], ["Ga", 0.3333, 0.5, 0.1724], ["Ga", 0.5, 0.8333, 0.1724], ["Ga", 0.5, 0.3333, 0.1724], ["Ga", 0.6667, 0.6667, 0.1724], ["Ga", 0.8333, 1.0, 0.1724], ["Ga", 0.6667, 0.1667, 0.1724], ["Ga", 0.8333, 0.5, 0.1724], ["Ga", 0.0, 0.8333, 0.1724], ["Ga", 1.0, 0.3333, 0.1724], ["N", 0.0, 0.5, 0.1865], ["N", 0.1667, 0.8333, 0.1865], ["N", 0.0, 0.0, 0.1865], ["N", 0.1667, 0.3333, 0.1865], ["N", 0.3333, 0.6667, 0.1865], ["N", 0.3333, 0.1667, 0.1865], ["N", 0.5, 0.5, 0.1865], ["N", 0.6667, 0.8333, 0.1865], ["N", 0.5, 0.0, 0.1865], ["N", 0.6667, 0.3333, 0.1865], ["N", 0.8333, 0.6667, 0.1865], ["N", 0.8333, 0.1667, 0.1865], ["Ga", 0.0, 0.5, 0.2298], ["Ga", 0.1667, 0.8333, 0.2298], ["Ga", 0.0, 0.0, 0.2298], ["Ga", 0.1667, 0.3333, 0.2298], ["Ga", 0.3333, 0.6667, 0.2298], ["Ga", 0.3333, 0.1667, 0.2298], ["Ga", 0.5, 0.5, 0.2298], ["Ga", 0.6667, 0.8333, 0.2298], ["Ga", 0.5, 0.0, 0.2298], ["Ga", 0.6667, 0.3333, 0.2298], ["Ga", 0.8333, 0.6667, 0.2298], ["Ga", 0.8333, 0.1667, 0.2298], ["N", 0.1667, 0.6667, 0.244], ["N", 0.3333, 1.0, 0.244], ["N", 0.1667, 0.1667, 0.244], ["N", 0.3333, 0.5, 0.244], ["N", 0.5, 0.8333, 0.244], ["N", 0.5, 0.3333, 0.244], ["N", 0.6667, 0.6667, 0.244], ["N", 0.8333, 1.0, 0.244], ["N", 0.6667, 0.1667, 0.244], ["N", 0.8333, 0.5, 0.244], ["N", 0.0, 0.8333, 0.244], ["N", 1.0, 0.3333, 0.244], ["H", 0.3333, 1.0, 0.2666], ["H", 0.1667, 0.1667, 0.2666], ["H", 0.3333, 0.5, 0.2666], ["H", 0.5, 0.8333, 0.2666], ["H", 0.6667, 0.6667, 0.2666], ["H", 0.6667, 0.1667, 0.2666], ["H", 0.8333, 0.5, 0.2666], ["H", 0.0, 0.8333, 0.2666], ["H", 1.0, 0.3333, 0.2666], ["O", 0.0128, 0.502, 0.6636], ["O", 0.4784, 0.9575, 0.9568], ["Ta", 0.0607, 0.1784, 0.744], ["O", 0.0639, 0.6193, 0.7889], ["Ta", 0.6624, 0.4797, 0.6863], ["O", 0.0764, 0.0439, 0.8386], ["Y", 0.5483, 0.3197, 0.8329], ["O", 0.8372, 0.1628, 0.96], ["Y", 0.9436, 0.3841, 0.8685], ["Ta", 0.5005, 0.369, 0.9391], ["Ta", 0.1471, 0.5552, 0.8161], ["Y", 0.1877, 0.6762, 0.6859], ["O", 0.3143, 0.5697, 0.9092], ["O", 0.7719, 0.437, 0.7175], ["O", 0.2783, 0.5498, 0.7916], ["O", 0.9774, 0.2521, 0.7208], ["O", 0.8022, 0.2999, 0.907], ["Ta", 0.8241, 0.1898, 0.8102], ["O", 0.4818, 0.34, 0.7066], ["O", 0.3841, 0.1869, 0.9592], ["O", 0.3672, 0.3378, 0.9121], ["O", 0.4944, 0.5022, 0.9619], ["O", 0.6642, 0.6096, 0.7134], ["O", 0.8227, 0.6797, 0.9605], ["Y", 0.5913, 0.919, 0.7519], ["O", 0.8136, 0.2973, 0.7744], ["O", 0.2075, 0.1968, 0.7127], ["O", 0.736, 0.5262, 0.8462], ["O", 0.3214, 0.0181, 0.7205], ["O", 0.9894, 0.9896, 0.6617], ["O", 0.0412, 0.3115, 0.9063], ["O", 0.0065, 0.3559, 0.8189], ["O", 0.6585, 0.761, 0.903], ["O", 0.5665, 0.1953, 0.7382], ["Ta", 0.8314, 0.8323, 0.9354], ["O", 0.793, 0.7993, 0.8539], ["O", 0.0582, 0.5725, 0.9036], ["Ta", 0.0331, 0.9926, 0.7987], ["O", 0.3515, 0.6752, 0.6618], ["O", 0.8454, 0.1743, 0.6588], ["O", 0.6851, 0.0914, 0.71], ["O", 0.5744, 0.865, 0.8535], ["O", 0.3287, 0.8275, 0.9006], ["O", 0.039, 0.7868, 0.7249], ["Y", 0.8343, 0.7596, 0.7405], ["O", 0.7067, 0.8579, 0.7231], ["Y", 0.4888, 0.7934, 0.9275], ["Y", 0.8305, 0.0087, 0.6878], ["O", 0.5473, 0.3232, 0.784], ["O", 0.2346, 0.3434, 0.7576], ["Y", 0.8572, 0.5315, 0.9316], ["O", 0.0076, 0.5839, 0.8453], ["O", 0.6736, 0.014, 0.9034], ["O", 0.8628, 0.8341, 0.7887], ["O", 0.8893, 0.006, 0.907], ["O", 0.8676, 0.7211, 0.9059], ["O", 0.5006, 0.4861, 0.662], ["Ta", 0.7442, 0.9311, 0.8708], ["O", 0.3053, 0.6513, 0.9601], ["O", 0.1899, 0.3447, 0.6588], ["Y", 0.5276, 0.6992, 0.6941], ["O", 0.2679, 0.0769, 0.8965], ["O", 0.6695, 0.8393, 0.6611], ["Ta", 0.3184, 0.3303, 0.6825], ["O", 0.1684, 0.8347, 0.6624], ["Y", 0.2966, 0.4088, 0.8761], ["Ta", 0.1633, 0.4946, 0.9367], ["Y", 0.8596, 0.323, 0.6895], ["Ta", 0.1865, 0.7091, 0.8741], ["Y", 0.3099, 0.9768, 0.9348], ["O", 0.3344, 0.2576, 0.8482], ["O", 0.9622, 0.1274, 0.7827], ["Ta", 0.4978, 0.0467, 0.7017], ["O", 0.6478, 0.4724, 0.9078], ["O", 0.8461, 0.106, 0.8481], ["Ta", 0.6932, 0.6224, 0.877], ["O", 0.6772, 0.0179, 0.7957], ["O", 0.4117, 0.0775, 0.8395], ["O", 0.1478, 0.8308, 0.9595], ["O", 0.142, 0.846, 0.8639], ["O", 0.2818, 0.7396, 0.8351], ["O", 0.6713, 0.3703, 0.9587], ["O", 0.4019, 0.8906, 0.7763], ["Y", 0.1293, 0.9692, 0.6926], ["O", 0.7928, 0.5598, 0.7717], ["O", 0.178, 0.5106, 0.8586], ["Y", 0.378, 0.2143, 0.7468], ["Y", 0.1916, 0.8081, 0.7592], ["O", 0.1701, 0.0866, 0.7688], ["Ta", 0.3, 0.54, 0.7483], ["Y", 0.4717, 0.9316, 0.8216], ["O", 0.7233, 0.2537, 0.832], ["Y", 0.9089, 0.6645, 0.8135], ["O", 0.9711, 0.9667, 0.9592], ["O", 0.9717, 0.9969, 0.7258], ["O", 0.311, 0.1752, 0.6611], ["O", 0.7906, 0.6196, 0.6609], ["O", 0.3337, 0.4895, 0.7087], ["O", 0.6756, 0.8255, 0.9582], ["Ta", 0.8485, 0.1637, 0.9202], ["O", 0.5121, 0.5409, 0.8633], ["O", 0.4807, 0.6818, 0.75], ["O", 0.009, 0.4976, 0.9595], ["O", 0.4893, 0.035, 0.6613], ["Ta", 0.7096, 0.3691, 0.7583], ["O", 0.6816, 0.334, 0.6634], ["O", 0.1086, 0.8707, 0.8007], ["Ta", 0.2446, 0.0567, 0.8574], ["O", 0.1686, 0.3611, 0.9601], ["O", 0.1932, 0.6186, 0.7347], ["O", 0.4391, 0.8603, 0.7111]]}, "definitions": "The barrier for holes is the channel's valence edge less the insulator's, and that for electrons is the insulator's conduction edge less the channel's. By our own rule, the glass's valence edge passes over one filled level for every 20 anions, which in oxides usually puts it 0.2 to 0.7 eV under the highest, and with nitrogen can put it further. Its conduction edge passes over up to as many empty levels that are spread over fewer than ten atoms.", "run_times": ["r²SCAN and HSE06 on the channel's crystal (4 atoms): 11 s on 16 vCPUs (Intel Xeon).", "melt, quench and vibrations of the glass with PET-MAD, 6 runs (96 atoms): 1,339 to 1,531 s each on 4 vCPUs (AMD EPYC).", "r²SCAN relaxation of the glass in the DFT code, 6 runs (96 atoms): 94 to 526 s each on 16 vCPUs (AMD EPYC, Intel Xeon).", "levels of the glass in the DFT code, once with HSE06 and twice with dielectric-dependent PBE0, 6 runs (96 atoms): 187 to 313 s each on 16 vCPUs (AMD EPYC, Intel Xeon).", "melt and quench of the insulator on the channel with PET-MAD, 10 runs (279 atoms): 1,312 to 1,697 s each on 16 vCPUs (AMD EPYC).", "r²SCAN relaxation of the stack in the DFT code, 10 runs (369 atoms): 405 to 625 s each on 16 vCPUs (AMD EPYC)."]}